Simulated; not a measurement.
{"formula": "Zn2Ge2As3P", "space_group": "C2", "property": "point defect", "of": {"defect": "Al on Ge's site"}, "method": {"name": "HSE06 supercell at one k-point, with the atoms held where r²SCAN left them after a search in PBEsol, and corrected for its size", "program": "VASP 6.6.1, with our DFT code for the band gap and the permittivities, and pydefect 0.10.1 for the correction", "known_error": "Only two deep acceptors' levels were checked, which were 0.06 and 0.13 eV deeper than measured."}, "notes": ["Charges from +1 to −1 were calculated, in a supercell of 48 atoms whose images lie 10.5 Å apart. There, at one mean-value k-point, away from Γ, VASP relaxed six defect structures with PBEsol, and then, with r²SCAN, the best at each charge that the defect held. A relaxation stops, often at its first step in the second functional, once it is predicted to gain under 4 meV more in the first or 8 meV in the second, and that gain is counted. One that runs out of steps may have up to 50 meV left. The size correction (after Kumagai and Oba) uses a static permittivity of 14.0 to 14.5 by axis.", "Only the nearest neighbours are listed, so longer bonds may be left out.", "A shallow level's depth isn't the hybrid's own, since the model takes its mass and permittivity from the study in r²SCAN."], "caution": "Some of these results are doubtful; see the notes after them.", "values": {"host_band_gap_eV": 1.35, "stable_charges": [0, -1], "transition_levels": [{"charges": "0/-1", "above_valence_band_eV": 0.02, "below_conduction_band_eV": 1.33, "kind": "shallow acceptor"}]}, "structure": {"cell": {"a": 12.393, "b": 5.625, "c": 5.605, "beta": 116.63}, "sites": [["Zn", "4c", 0.1208, 0, 0.8612], ["Ge", "4c", 0.1236, 0.4862, 0.3786], ["As", "2a", 0, 0.7392, 0], ["As", "4c", 0.2499, 0.2404, 0.2488], ["P", "2b", 0, 0.2484, 0.5]], "relaxed_in": "r²SCAN", "starting_structure": "a calculated one from the Open Quantum Materials Database"}, "ground_state": {"method": "r²SCAN", "program": "our DFT code", "energy_above_hull_meV_per_atom": 3, "magnetic_order": "none"}, "notes_on_the_results": {"notes": ["VASP then ran HSE06 on two of the defect's structures and on the perfect cell, with the atoms held. Those are the states that were stable in r²SCAN or might become so, and the hybrid hasn't tested any other charge. The valence-band top is the perfect cell's highest level, moved by r²SCAN's step from its k-point to the true top, and the gap of 1.4 eV is HSE06's by our DFT code.", "As the Fermi level rises through the gap, the defect's charge goes from 0 to −1. (0/−1) is shallow: no deeper state of its hole was found, and a hydrogen-like model with a calculated band mass of 0.24 free-electron masses binds it by roughly 0.016 eV. No positive state was found to be stable in the gap.", "Counting from the valence-band top, the study from r²SCAN's energies, in the same gap, has (0/−1) shallow, about 0.016 eV from the valence-band top by a hydrogen-like model.", "At a charge of −1, it has 1 P at 2.35 Å and 3 As at 2.43 Å, where Ge had 1 P at 2.35 Å and 3 As at 2.44 Å.", "In HSE06 some of the charge is in a band at a charge of 0, so that state is left out.", "These further numbers aren't settled. A state at a charge of 0 isn't counted, since some of the charge is in a band. If it is counted, then by HSE06's own states, at 0 and −1, (0/−1) lies 0.14 eV above the valence-band top. The energy of so spread a hole depends on the cell. At its one k-point, the perfect crystal's highest filled level lies 0.16 eV below the valence-band top, and the hole gains up to 0.12 eV by exchange with itself.", "The remaining notes are on the crystal's structure and ground state.", "At its size, the gap in r²SCAN is typically 20 to 40% too narrow, by our tests, and can be under half the real one."]}, "run_times": {"this_property": ["Our DFT code, r²SCAN single point (8 atoms, 48 k-points): 7 s on 4 vCPUs (AMD EPYC).", "Our DFT code, HSE06 single point with band energies (8 atoms, 5×5×5 k-mesh, bands at 3 k-points): 2.2 min on 16 vCPUs (AMD EPYC).", "Our DFT code, r²SCAN single point with band energies (8 atoms, 5×5×5 k-mesh, bands at 4 k-points): 10 s on 4 vCPUs (AMD EPYC).", "Our DFT code, r²SCAN DFPT Γ-point phonons, permittivity and Born charges with their ground state (8 atoms, 128 k-points, 432-point k-mesh for the density and further k-points of its own for the field's response): 2.5 min on 16 vCPUs (AMD EPYC).", "pydefect, finite-size charge corrections, 6 runs: 2 to 3 s each on 4 vCPUs (AMD EPYC), summing to 13 s.", "Its runs, timed or not, include those on the perfect crystal, and the semilocal search for the defect's structures."]}}